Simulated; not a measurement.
{"material": "amorphous Hf₀.₅Sc₀.₅O₁.₅N₀.₁₇ on GaN", "family": "amorphous insulators on GaN and silicon carbide", "design": {"channel": "GaN", "host": "Sc", "guest": "Hf", "share": 0.5, "nitrogen": 0.1}, "what": "one periodic stack of amorphous Hf₀.₅Sc₀.₅O₁.₅N₀.₁₇ and GaN(0001), with two interfaces", "formula": "Ga120Hf20Sc20H18N128O67", "method": "Quenched from the melt with the learned potential PET-MAD, and partly relaxed in r²SCAN with the channel's inner planes held. The barriers use this stack's line-up, HSE06 edges for the channel, and dielectric-dependent PBE0 edges for the vibrating glass. The channel is two mirrored halves, whose backs are capped with hydrogen and face each other across a gap.", "check_against_measurements": {"summary": "Barriers for holes were compared with 18 photoemission values from three groups, mostly of simple oxides on GaN. A change of insulator within one group's values was 0.63 eV off, against 1.03 eV for predicting no change, but among the metal oxides alone it was hardly better than predicting no change. Barriers for electrons failed the same check (1.6 eV off, no better than no change), and oxynitrides, the interface's own dipole and the other properties are unchecked.", "properties": {"barrier for holes": {"bar": "missed, with an error in a change of 0.63 eV, where 0.5 was allowed and predicting no change gives 1.03", "least_change_taken_as_resolved": "0.65 eV"}}, "failed": {"barrier for electrons": "an error in a change of 1.63 eV, against a bar of 0.50 and 1.60 for predicting no change"}}, "known_limit": "Against 12 measured cases on GaN and SiC, ten of this method's conduction edges were within about 0.8 eV, as often high as low. MgO's was about 3 eV too low, and that of an oxide of Al and Ti 1.5 eV too high. So a change in the barrier for electrons between insulators was no better than predicting none.", "caveats": ["By our own rule, a cell is partly crystallised if its cations' strongest Bragg peak is over half a perfect crystal's. Glassy ones have 0.15 to 0.4 of it, and some lie between.", "The hybrid's gaps of these glasses can miss those of real films by about 2 eV either way. Silica's is 9.9 eV against a measured 8.9 (Afanas'ev and Stesmans, 2000), and MgO's barriers on GaN are 2.3 eV for holes and 0.1 for electrons, against a measured 1.2 and 2.8 (Supardan and colleagues, 2019)."], "against_photoemission": "This very pair wasn't compared. In the check's HfO₂ on GaN, the barrier for holes is 0.31 eV above the median of 2 series of measurements (whose values span 1.3 eV). Nitrogen moves the valence edge, and this design may miss by another amount.", "quench_ps": 13.8, "partly_crystallised": false, "strongest_bragg_peak_of_the_cations": 0.295, "barriers_ev": {"electrons": 1.698, "holes": 0.205}, "r2scan_gap_at_one_k_point_ev": 1.598, "largest_force_left_ev_angstrom": 0.096, "structure_from_learned_potential": {"lattice_angstrom": [[9.567, 5.524, 0.0], [-9.567, 5.524, 0.0], [0.0, 0.0, 44.774]], "sites_fractional": [["Ga", 0.0011, 0.5006, 0.6264], ["Ga", 0.1632, 0.8309, 0.6241], ["Ga", 0.0005, 0.9996, 0.6284], ["Ga", 0.169, 0.3317, 0.6262], ["Ga", 0.3357, 0.6648, 0.6263], ["Ga", 0.3329, 0.1647, 0.6259], ["Ga", 0.503, 0.5001, 0.6266], ["Ga", 0.6682, 0.8353, 0.6281], ["Ga", 0.506, 0.0027, 0.6246], ["Ga", 0.6669, 0.3341, 0.6298], ["Ga", 0.8332, 0.6656, 0.6289], ["Ga", 0.8341, 0.1671, 0.6264], ["N", 0.168, 0.6653, 0.6119], ["N", 0.3345, 0.9982, 0.6122], ["N", 0.1649, 0.1638, 0.6122], ["N", 0.3363, 0.499, 0.612], ["N", 0.5021, 0.8327, 0.6118], ["N", 0.5009, 0.3326, 0.6129], ["N", 0.6691, 0.6679, 0.6135], ["N", 0.8351, 0.0007, 0.613], ["N", 0.6695, 0.171, 0.6121], ["N", 0.8347, 0.5018, 0.6132], ["N", 0.9966, 0.8317, 0.6126], ["N", 0.0017, 0.3337, 0.6129], ["Ga", 0.1668, 0.666, 0.5684], ["Ga", 0.3337, 0.0, 0.5683], ["Ga", 0.1659, 0.1659, 0.5687], ["Ga", 0.334, 0.4998, 0.5685], ["Ga", 0.5005, 0.8329, 0.5685], ["Ga", 0.5008, 0.3335, 0.5691], ["Ga", 0.6674, 0.667, 0.5693], ["Ga", 0.8337, 0.9999, 0.5692], ["Ga", 0.6675, 0.1682, 0.5687], ["Ga", 0.8332, 0.5004, 0.5694], ["Ga", 0.9984, 0.8329, 0.5688], ["Ga", 0.0002, 0.3334, 0.5689], ["N", 0.0, 0.5, 0.5544], ["N", 0.1667, 0.8333, 0.5544], ["N", 0.0, 0.0, 0.5544], ["N", 0.1667, 0.3333, 0.5544], ["N", 0.3333, 0.6667, 0.5544], ["N", 0.3333, 0.1667, 0.5544], ["N", 0.5, 0.5, 0.5544], ["N", 0.6667, 0.8333, 0.5544], ["N", 0.5, 0.0, 0.5544], ["N", 0.6667, 0.3333, 0.5544], ["N", 0.8333, 0.6667, 0.5544], ["N", 0.8333, 0.1667, 0.5544], ["Ga", 0.0, 0.5, 0.5106], ["Ga", 0.1667, 0.8333, 0.5106], ["Ga", 0.0, 0.0, 0.5106], ["Ga", 0.1667, 0.3333, 0.5106], ["Ga", 0.3333, 0.6667, 0.5106], ["Ga", 0.3333, 0.1667, 0.5106], ["Ga", 0.5, 0.5, 0.5106], ["Ga", 0.6667, 0.8333, 0.5106], ["Ga", 0.5, 0.0, 0.5106], ["Ga", 0.6667, 0.3333, 0.5106], ["Ga", 0.8333, 0.6667, 0.5106], ["Ga", 0.8333, 0.1667, 0.5106], ["N", 0.1667, 0.6667, 0.4963], ["N", 0.3333, 1.0, 0.4963], ["N", 0.1667, 0.1667, 0.4963], ["N", 0.3333, 0.5, 0.4963], ["N", 0.5, 0.8333, 0.4963], ["N", 0.5, 0.3333, 0.4963], ["N", 0.6667, 0.6667, 0.4963], ["N", 0.8333, 1.0, 0.4963], ["N", 0.6667, 0.1667, 0.4963], ["N", 0.8333, 0.5, 0.4963], ["N", 0.0, 0.8333, 0.4963], ["N", 1.0, 0.3333, 0.4963], ["Ga", 0.1667, 0.6667, 0.4526], ["Ga", 0.3333, 1.0, 0.4526], ["Ga", 0.1667, 0.1667, 0.4526], ["Ga", 0.3333, 0.5, 0.4526], ["Ga", 0.5, 0.8333, 0.4526], ["Ga", 0.5, 0.3333, 0.4526], ["Ga", 0.6667, 0.6667, 0.4526], ["Ga", 0.8333, 1.0, 0.4526], ["Ga", 0.6667, 0.1667, 0.4526], ["Ga", 0.8333, 0.5, 0.4526], ["Ga", 0.0, 0.8333, 0.4526], ["Ga", 1.0, 0.3333, 0.4526], ["N", 0.0, 0.5, 0.4383], ["N", 0.1667, 0.8333, 0.4383], ["N", 0.0, 0.0, 0.4383], ["N", 0.1667, 0.3333, 0.4383], ["N", 0.3333, 0.6667, 0.4383], ["N", 0.3333, 0.1667, 0.4383], ["N", 0.5, 0.5, 0.4383], ["N", 0.6667, 0.8333, 0.4383], ["N", 0.5, 0.0, 0.4383], ["N", 0.6667, 0.3333, 0.4383], ["N", 0.8333, 0.6667, 0.4383], ["N", 0.8333, 0.1667, 0.4383], ["Ga", 0.0, 0.5, 0.3946], ["Ga", 0.1667, 0.8333, 0.3946], ["Ga", 0.0, 0.0, 0.3946], ["Ga", 0.1667, 0.3333, 0.3946], ["Ga", 0.3333, 0.6667, 0.3946], ["Ga", 0.3333, 0.1667, 0.3946], ["Ga", 0.5, 0.5, 0.3946], ["Ga", 0.6667, 0.8333, 0.3946], ["Ga", 0.5, 0.0, 0.3946], ["Ga", 0.6667, 0.3333, 0.3946], ["Ga", 0.8333, 0.6667, 0.3946], ["Ga", 0.8333, 0.1667, 0.3946], ["N", 0.1667, 0.6667, 0.3803], ["N", 0.3333, 1.0, 0.3803], ["N", 0.1667, 0.1667, 0.3803], ["N", 0.3333, 0.5, 0.3803], ["N", 0.5, 0.8333, 0.3803], ["N", 0.5, 0.3333, 0.3803], ["N", 0.6667, 0.6667, 0.3803], ["N", 0.8333, 1.0, 0.3803], ["N", 0.6667, 0.1667, 0.3803], ["N", 0.8333, 0.5, 0.3803], ["N", 0.0, 0.8333, 0.3803], ["N", 1.0, 0.3333, 0.3803], ["H", 0.3333, 1.0, 0.3576], ["H", 0.1667, 0.1667, 0.3576], ["H", 0.3333, 0.5, 0.3576], ["H", 0.5, 0.8333, 0.3576], ["H", 0.6667, 0.6667, 0.3576], ["H", 0.6667, 0.1667, 0.3576], ["H", 0.8333, 0.5, 0.3576], ["H", 0.0, 0.8333, 0.3576], ["H", 1.0, 0.3333, 0.3576], ["Ga", 0.0043, 0.4959, 0.9976], ["Ga", 0.1686, 0.8307, 0.9989], ["Ga", 0.0056, 0.0013, 0.9989], ["Ga", 0.1657, 0.3283, 0.9967], ["Ga", 0.3326, 0.6617, 0.9993], ["Ga", 0.3341, 0.1662, 0.9983], ["Ga", 0.4962, 0.4929, 0.9987], ["Ga", 0.6668, 0.8348, 0.0075], ["Ga", 0.499, 0.0018, 0.0018], ["Ga", 0.6653, 0.3272, 0.999], ["Ga", 0.8351, 0.6645, 0.0079], ["Ga", 0.8346, 0.1694, 0.9988], ["N", 0.1674, 0.663, 0.0139], ["N", 0.33, 0.9978, 0.0146], ["N", 0.1676, 0.1667, 0.0146], ["N", 0.3333, 0.4968, 0.0135], ["N", 0.4979, 0.8302, 0.0148], ["N", 0.5035, 0.334, 0.0145], ["N", 0.6655, 0.6645, 0.0134], ["N", 0.8358, 0.0006, 0.0133], ["N", 0.6683, 0.165, 0.0152], ["N", 0.835, 0.4967, 0.0132], ["N", 0.0016, 0.8318, 0.0142], ["N", 0.0017, 0.3314, 0.0139], ["Ga", 0.1664, 0.6658, 0.0574], ["Ga", 0.3324, 0.0005, 0.0578], ["Ga", 0.168, 0.1682, 0.0574], ["Ga", 0.3322, 0.4986, 0.0572], ["Ga", 0.4973, 0.8327, 0.059], ["Ga", 0.5, 0.3326, 0.0576], ["Ga", 0.6645, 0.6644, 0.0595], ["Ga", 0.8363, 0.003, 0.0583], ["Ga", 0.6674, 0.1668, 0.0582], ["Ga", 0.8338, 0.4966, 0.0582], ["Ga", 0.003, 0.8358, 0.0586], ["Ga", 0.0014, 0.3334, 0.0572], ["N", 0.0, 0.5, 0.0723], ["N", 0.1667, 0.8333, 0.0723], ["N", 0.0, 0.0, 0.0723], ["N", 0.1667, 0.3333, 0.0723], ["N", 0.3333, 0.6667, 0.0723], ["N", 0.3333, 0.1667, 0.0723], ["N", 0.5, 0.5, 0.0723], ["N", 0.6667, 0.8333, 0.0723], ["N", 0.5, 0.0, 0.0723], ["N", 0.6667, 0.3333, 0.0723], ["N", 0.8333, 0.6667, 0.0723], ["N", 0.8333, 0.1667, 0.0723], ["Ga", 0.0, 0.5, 0.116], ["Ga", 0.1667, 0.8333, 0.116], ["Ga", 0.0, 0.0, 0.116], ["Ga", 0.1667, 0.3333, 0.116], ["Ga", 0.3333, 0.6667, 0.116], ["Ga", 0.3333, 0.1667, 0.116], ["Ga", 0.5, 0.5, 0.116], ["Ga", 0.6667, 0.8333, 0.116], ["Ga", 0.5, 0.0, 0.116], ["Ga", 0.6667, 0.3333, 0.116], ["Ga", 0.8333, 0.6667, 0.116], ["Ga", 0.8333, 0.1667, 0.116], ["N", 0.1667, 0.6667, 0.1303], ["N", 0.3333, 1.0, 0.1303], ["N", 0.1667, 0.1667, 0.1303], ["N", 0.3333, 0.5, 0.1303], ["N", 0.5, 0.8333, 0.1303], ["N", 0.5, 0.3333, 0.1303], ["N", 0.6667, 0.6667, 0.1303], ["N", 0.8333, 1.0, 0.1303], ["N", 0.6667, 0.1667, 0.1303], ["N", 0.8333, 0.5, 0.1303], ["N", 0.0, 0.8333, 0.1303], ["N", 1.0, 0.3333, 0.1303], ["Ga", 0.1667, 0.6667, 0.174], ["Ga", 0.3333, 1.0, 0.174], ["Ga", 0.1667, 0.1667, 0.174], ["Ga", 0.3333, 0.5, 0.174], ["Ga", 0.5, 0.8333, 0.174], ["Ga", 0.5, 0.3333, 0.174], ["Ga", 0.6667, 0.6667, 0.174], ["Ga", 0.8333, 1.0, 0.174], ["Ga", 0.6667, 0.1667, 0.174], ["Ga", 0.8333, 0.5, 0.174], ["Ga", 0.0, 0.8333, 0.174], ["Ga", 1.0, 0.3333, 0.174], ["N", 0.0, 0.5, 0.1883], ["N", 0.1667, 0.8333, 0.1883], ["N", 0.0, 0.0, 0.1883], ["N", 0.1667, 0.3333, 0.1883], ["N", 0.3333, 0.6667, 0.1883], ["N", 0.3333, 0.1667, 0.1883], ["N", 0.5, 0.5, 0.1883], ["N", 0.6667, 0.8333, 0.1883], ["N", 0.5, 0.0, 0.1883], ["N", 0.6667, 0.3333, 0.1883], ["N", 0.8333, 0.6667, 0.1883], ["N", 0.8333, 0.1667, 0.1883], ["Ga", 0.0, 0.5, 0.232], ["Ga", 0.1667, 0.8333, 0.232], ["Ga", 0.0, 0.0, 0.232], ["Ga", 0.1667, 0.3333, 0.232], ["Ga", 0.3333, 0.6667, 0.232], ["Ga", 0.3333, 0.1667, 0.232], ["Ga", 0.5, 0.5, 0.232], ["Ga", 0.6667, 0.8333, 0.232], ["Ga", 0.5, 0.0, 0.232], ["Ga", 0.6667, 0.3333, 0.232], ["Ga", 0.8333, 0.6667, 0.232], ["Ga", 0.8333, 0.1667, 0.232], ["N", 0.1667, 0.6667, 0.2463], ["N", 0.3333, 1.0, 0.2463], ["N", 0.1667, 0.1667, 0.2463], ["N", 0.3333, 0.5, 0.2463], ["N", 0.5, 0.8333, 0.2463], ["N", 0.5, 0.3333, 0.2463], ["N", 0.6667, 0.6667, 0.2463], ["N", 0.8333, 1.0, 0.2463], ["N", 0.6667, 0.1667, 0.2463], ["N", 0.8333, 0.5, 0.2463], ["N", 0.0, 0.8333, 0.2463], ["N", 1.0, 0.3333, 0.2463], ["H", 0.3333, 1.0, 0.2691], ["H", 0.1667, 0.1667, 0.2691], ["H", 0.3333, 0.5, 0.2691], ["H", 0.5, 0.8333, 0.2691], ["H", 0.6667, 0.6667, 0.2691], ["H", 0.6667, 0.1667, 0.2691], ["H", 0.8333, 0.5, 0.2691], ["H", 0.0, 0.8333, 0.2691], ["H", 1.0, 0.3333, 0.2691], ["O", 0.4443, 0.8357, 0.7823], ["O", 0.0673, 0.2526, 0.7798], ["O", 0.9517, 0.6293, 0.7757], ["O", 0.024, 0.9983, 0.9591], ["O", 0.5174, 0.932, 0.9076], ["Sc", 0.6693, 0.4871, 0.6986], ["O", 0.5143, 0.9945, 0.6665], ["O", 0.0081, 0.5024, 0.6692], ["N", 0.0983, 0.2752, 0.8449], ["O", 0.4444, 0.6207, 0.8954], ["O", 0.0011, 0.9805, 0.6698], ["O", 0.1859, 0.3426, 0.6673], ["Sc", 0.8247, 0.8332, 0.825], ["Hf", 0.1704, 0.1894, 0.8095], ["O", 0.2072, 0.7233, 0.9037], ["Hf", 0.9885, 0.3214, 0.9282], ["Hf", 0.7646, 0.3129, 0.8712], ["O", 0.82, 0.1658, 0.6684], ["O", 0.2316, 0.0529, 0.8996], ["O", 0.8635, 0.5023, 0.7196], ["Sc", 0.5455, 0.4189, 0.818], ["N", 0.797, 0.1803, 0.8444], ["O", 0.0472, 0.3667, 0.7283], ["Hf", 0.1065, 0.886, 0.8731], ["O", 0.5817, 0.326, 0.7795], ["Sc", 0.1128, 0.57, 0.8714], ["Sc", 0.3392, 0.3213, 0.691], ["O", 0.8058, 0.19, 0.9013], ["O", 0.332, 0.4912, 0.7158], ["Hf", 0.5025, 0.6691, 0.6924], ["O", 0.9303, 0.4521, 0.8393], ["O", 0.9986, 0.8304, 0.8145], ["N", 0.3428, 0.1843, 0.9575], ["O", 0.0956, 0.7193, 0.8487], ["O", 0.4372, 0.0631, 0.7608], ["Hf", 0.3368, 0.4971, 0.9328], ["O", 0.3629, 0.3476, 0.9034], ["O", 0.6604, 0.6918, 0.7221], ["O", 0.1692, 0.6658, 0.7223], ["N", 0.6707, 0.84, 0.6707], ["O", 0.8365, 0.6698, 0.6724], ["Sc", 0.3673, 0.9465, 0.8115], ["Hf", 0.6465, 0.192, 0.7703], ["Hf", 0.256, 0.4318, 0.7581], ["O", 0.8652, 0.3216, 0.7761], ["O", 0.9841, 0.9598, 0.8609], ["Hf", 0.0268, 0.8502, 0.7689], ["O", 0.0019, 0.4864, 0.9566], ["O", 0.8898, 0.0401, 0.8175], ["O", 0.1735, 0.0528, 0.7788], ["N", 0.6827, 0.3553, 0.671], ["O", 0.4982, 0.4967, 0.9569], ["O", 0.3379, 0.2733, 0.8419], ["Hf", 0.6778, 0.9979, 0.8197], ["O", 0.7483, 0.6046, 0.8262], ["Sc", 0.8285, 0.3358, 0.6914], ["Sc", 0.3469, 0.832, 0.9372], ["Sc", 0.0038, 0.6706, 0.6947], ["O", 0.8085, 0.9828, 0.7233], ["Sc", 0.9637, 0.3051, 0.8165], ["O", 0.4974, 0.8361, 0.7195], ["O", 0.5121, 0.5076, 0.67], ["O", 0.3054, 0.0068, 0.8468], ["O", 0.9337, 0.4594, 0.8992], ["O", 0.1564, 0.8246, 0.6663], ["O", 0.1969, 0.5469, 0.7813], ["O", 0.8314, 0.1817, 0.9579], ["O", 0.9749, 0.7587, 0.9028], ["Sc", 0.507, 0.327, 0.9362], ["Hf", 0.1667, 0.1387, 0.9333], ["O", 0.1696, 0.8018, 0.9586], ["Sc", 0.0303, 0.6546, 0.9283], ["Hf", 0.9313, 0.6214, 0.8197], ["Sc", 0.9018, 0.1707, 0.7489], ["O", 0.0079, 0.835, 0.7213], ["O", 0.4621, 0.8479, 0.8386], ["Hf", 0.3287, 0.8398, 0.7477], ["O", 0.5707, 0.0987, 0.8102], ["N", 0.1639, 0.3308, 0.9543], ["Hf", 0.4031, 0.6614, 0.8091], ["O", 0.352, 0.6658, 0.9573], ["O", 0.2243, 0.1742, 0.7227], ["Sc", 0.1704, 0.4879, 0.6905], ["O", 0.3041, 0.9478, 0.7143], ["O", 0.2584, 0.5736, 0.8441], ["N", 0.3363, 0.6624, 0.6687], ["O", 0.6572, 0.3084, 0.9584], ["Sc", 0.6475, 0.1347, 0.9335], ["O", 0.313, 0.1565, 0.6667], ["O", 0.5782, 0.2318, 0.9023], ["Sc", 0.1722, 0.0061, 0.6941], ["Hf", 0.5233, 0.8088, 0.8782], ["Sc", 0.4093, 0.1827, 0.8715], ["Hf", 0.6503, 0.8094, 0.7595], ["Sc", 0.3361, 0.8411, 0.6821], ["O", 0.4592, 0.6135, 0.7685], ["Hf", 0.9223, 0.105, 0.8676], ["O", 0.7171, 0.0307, 0.7736], ["O", 0.8336, 0.8307, 0.7722], ["O", 0.4993, 0.9915, 0.9615], ["Sc", 0.0076, 0.5083, 0.7529], ["O", 0.7173, 0.9042, 0.8624], ["O", 0.4945, 0.3475, 0.7216], ["Hf", 0.3772, 0.2138, 0.7545], ["O", 0.6054, 0.3252, 0.849], ["O", 0.206, 0.8333, 0.7799], ["N", 0.3354, 0.3325, 0.7838], ["O", 0.725, 0.1777, 0.7254], ["Hf", 0.6741, 0.0097, 0.6935], ["O", 0.4622, 0.5415, 0.8341], ["O", 0.6322, 0.793, 0.8066], ["Hf", 0.2979, 0.423, 0.8641], ["O", 0.1754, 0.4496, 0.9002], ["O", 0.0242, 0.1667, 0.9068], ["Sc", 0.8399, 0.844, 0.6962]]}, "structure_after_r2scan": {"lattice_angstrom": [[9.567, 5.524, 0.0], [-9.567, 5.524, 0.0], [0.0, 0.0, 44.774]], "sites_fractional": [["Ga", 0.0001, 0.502, 0.6264], ["Ga", 0.1622, 0.8321, 0.6241], ["Ga", 0.9994, 0.0007, 0.6283], ["Ga", 0.1679, 0.3329, 0.6262], ["Ga", 0.3348, 0.6659, 0.6264], ["Ga", 0.3318, 0.166, 0.6259], ["Ga", 0.5019, 0.5013, 0.6268], ["Ga", 0.667, 0.8364, 0.6283], ["Ga", 0.5049, 0.0036, 0.6245], ["Ga", 0.6664, 0.3357, 0.6299], ["Ga", 0.8322, 0.667, 0.6289], ["Ga", 0.833, 0.1682, 0.6265], ["N", 0.167, 0.6665, 0.6118], ["N", 0.3335, 0.9995, 0.6122], ["N", 0.1639, 0.165, 0.6121], ["N", 0.3356, 0.4999, 0.6119], ["N", 0.5012, 0.834, 0.6117], ["N", 0.5, 0.334, 0.613], ["N", 0.6681, 0.6688, 0.6135], ["N", 0.8342, 0.0019, 0.613], ["N", 0.6686, 0.1719, 0.6121], ["N", 0.8341, 0.5033, 0.6131], ["N", 0.9957, 0.8329, 0.6125], ["N", 0.0006, 0.3348, 0.6129], ["Ga", 0.1668, 0.6661, 0.5685], ["Ga", 0.3337, 0.0002, 0.5685], ["Ga", 0.1657, 0.1661, 0.5688], ["Ga", 0.334, 0.5, 0.5687], ["Ga", 0.5005, 0.8331, 0.5686], ["Ga", 0.5007, 0.3337, 0.5693], ["Ga", 0.6673, 0.6672, 0.5694], ["Ga", 0.8335, 0.0, 0.5693], ["Ga", 0.6674, 0.1683, 0.5688], ["Ga", 0.8331, 0.5007, 0.5695], ["Ga", 0.9982, 0.833, 0.5689], ["Ga", 0.0001, 0.3335, 0.569], ["N", 0.0, 0.5, 0.5544], ["N", 0.1667, 0.8333, 0.5544], ["N", 0.0, 0.0, 0.5544], ["N", 0.1667, 0.3333, 0.5544], ["N", 0.3333, 0.6667, 0.5544], ["N", 0.3333, 0.1667, 0.5544], ["N", 0.5, 0.5, 0.5544], ["N", 0.6667, 0.8333, 0.5544], ["N", 0.5, 0.0, 0.5544], ["N", 0.6667, 0.3333, 0.5544], ["N", 0.8333, 0.6667, 0.5544], ["N", 0.8333, 0.1667, 0.5544], ["Ga", 0.0, 0.5, 0.5106], ["Ga", 0.1667, 0.8333, 0.5106], ["Ga", 0.0, 0.0, 0.5106], ["Ga", 0.1667, 0.3333, 0.5106], ["Ga", 0.3333, 0.6667, 0.5106], ["Ga", 0.3333, 0.1667, 0.5106], ["Ga", 0.5, 0.5, 0.5106], ["Ga", 0.6667, 0.8333, 0.5106], ["Ga", 0.5, 0.0, 0.5106], ["Ga", 0.6667, 0.3333, 0.5106], ["Ga", 0.8333, 0.6667, 0.5106], ["Ga", 0.8333, 0.1667, 0.5106], ["N", 0.1667, 0.6667, 0.4963], ["N", 0.3333, 1.0, 0.4963], ["N", 0.1667, 0.1667, 0.4963], ["N", 0.3333, 0.5, 0.4963], ["N", 0.5, 0.8333, 0.4963], ["N", 0.5, 0.3333, 0.4963], ["N", 0.6667, 0.6667, 0.4963], ["N", 0.8333, 1.0, 0.4963], ["N", 0.6667, 0.1667, 0.4963], ["N", 0.8333, 0.5, 0.4963], ["N", 0.0, 0.8333, 0.4963], ["N", 1.0, 0.3333, 0.4963], ["Ga", 0.1667, 0.6667, 0.4526], ["Ga", 0.3333, 1.0, 0.4526], ["Ga", 0.1667, 0.1667, 0.4526], ["Ga", 0.3333, 0.5, 0.4526], ["Ga", 0.5, 0.8333, 0.4526], ["Ga", 0.5, 0.3333, 0.4526], ["Ga", 0.6667, 0.6667, 0.4526], ["Ga", 0.8333, 1.0, 0.4526], ["Ga", 0.6667, 0.1667, 0.4526], ["Ga", 0.8333, 0.5, 0.4526], ["Ga", 0.0, 0.8333, 0.4526], ["Ga", 1.0, 0.3333, 0.4526], ["N", 0.0, 0.5, 0.4383], ["N", 0.1667, 0.8333, 0.4383], ["N", 0.0, 0.0, 0.4383], ["N", 0.1667, 0.3333, 0.4383], ["N", 0.3333, 0.6667, 0.4383], ["N", 0.3333, 0.1667, 0.4383], ["N", 0.5, 0.5, 0.4383], ["N", 0.6667, 0.8333, 0.4383], ["N", 0.5, 0.0, 0.4383], ["N", 0.6667, 0.3333, 0.4383], ["N", 0.8333, 0.6667, 0.4383], ["N", 0.8333, 0.1667, 0.4383], ["Ga", 0.0, 0.5, 0.3946], ["Ga", 0.1667, 0.8333, 0.3946], ["Ga", 0.0, 0.0, 0.3946], ["Ga", 0.1667, 0.3333, 0.3946], ["Ga", 0.3333, 0.6667, 0.3946], ["Ga", 0.3333, 0.1667, 0.3946], ["Ga", 0.5, 0.5, 0.3946], ["Ga", 0.6667, 0.8333, 0.3946], ["Ga", 0.5, 0.0, 0.3946], ["Ga", 0.6667, 0.3333, 0.3946], ["Ga", 0.8333, 0.6667, 0.3946], ["Ga", 0.8333, 0.1667, 0.3946], ["N", 0.1667, 0.6667, 0.3803], ["N", 0.3333, 1.0, 0.3803], ["N", 0.1667, 0.1667, 0.3803], ["N", 0.3333, 0.5, 0.3803], ["N", 0.5, 0.8333, 0.3803], ["N", 0.5, 0.3333, 0.3803], ["N", 0.6667, 0.6667, 0.3803], ["N", 0.8333, 1.0, 0.3803], ["N", 0.6667, 0.1667, 0.3803], ["N", 0.8333, 0.5, 0.3803], ["N", 0.0, 0.8333, 0.3803], ["N", 1.0, 0.3333, 0.3803], ["H", 0.3333, 1.0, 0.3576], ["H", 0.1667, 0.1667, 0.3576], ["H", 0.3333, 0.5, 0.3576], ["H", 0.5, 0.8333, 0.3576], ["H", 0.6667, 0.6667, 0.3576], ["H", 0.6667, 0.1667, 0.3576], ["H", 0.8333, 0.5, 0.3576], ["H", 0.0, 0.8333, 0.3576], ["H", 1.0, 0.3333, 0.3576], ["Ga", 0.0053, 0.4964, 0.9976], ["Ga", 0.1702, 0.831, 0.9989], ["Ga", 0.006, 0.0017, 0.9987], ["Ga", 0.166, 0.3284, 0.9962], ["Ga", 0.3337, 0.6618, 0.9993], ["Ga", 0.3342, 0.1662, 0.9977], ["Ga", 0.4967, 0.493, 0.9985], ["Ga", 0.6676, 0.8354, 0.0069], ["Ga", 0.5002, 0.0023, 0.0017], ["Ga", 0.6657, 0.3277, 0.9987], ["Ga", 0.836, 0.6653, 0.0073], ["Ga", 0.8352, 0.1701, 0.9983], ["N", 0.1686, 0.6633, 0.014], ["N", 0.3315, 0.9985, 0.0145], ["N", 0.168, 0.1669, 0.0145], ["N", 0.3341, 0.497, 0.0135], ["N", 0.4989, 0.8306, 0.0148], ["N", 0.5039, 0.3341, 0.0144], ["N", 0.6662, 0.665, 0.0134], ["N", 0.8364, 0.0013, 0.0133], ["N", 0.6693, 0.1659, 0.015], ["N", 0.8358, 0.4974, 0.0131], ["N", 0.0028, 0.8324, 0.0141], ["N", 0.0022, 0.3317, 0.0138], ["Ga", 0.1666, 0.6658, 0.0573], ["Ga", 0.3325, 0.0007, 0.0576], ["Ga", 0.1682, 0.1685, 0.0572], ["Ga", 0.3321, 0.4985, 0.057], ["Ga", 0.4974, 0.8327, 0.0587], ["Ga", 0.4999, 0.3325, 0.0573], ["Ga", 0.6644, 0.6644, 0.0591], ["Ga", 0.8364, 0.0032, 0.058], ["Ga", 0.6675, 0.1669, 0.0579], ["Ga", 0.8338, 0.4966, 0.0579], ["Ga", 0.0031, 0.8359, 0.0583], ["Ga", 0.0014, 0.3333, 0.057], ["N", 0.0, 0.5, 0.0723], ["N", 0.1667, 0.8333, 0.0723], ["N", 0.0, 0.0, 0.0723], ["N", 0.1667, 0.3333, 0.0723], ["N", 0.3333, 0.6667, 0.0723], ["N", 0.3333, 0.1667, 0.0723], ["N", 0.5, 0.5, 0.0723], ["N", 0.6667, 0.8333, 0.0723], ["N", 0.5, 0.0, 0.0723], ["N", 0.6667, 0.3333, 0.0723], ["N", 0.8333, 0.6667, 0.0723], ["N", 0.8333, 0.1667, 0.0723], ["Ga", 0.0, 0.5, 0.116], ["Ga", 0.1667, 0.8333, 0.116], ["Ga", 0.0, 0.0, 0.116], ["Ga", 0.1667, 0.3333, 0.116], ["Ga", 0.3333, 0.6667, 0.116], ["Ga", 0.3333, 0.1667, 0.116], ["Ga", 0.5, 0.5, 0.116], ["Ga", 0.6667, 0.8333, 0.116], ["Ga", 0.5, 0.0, 0.116], ["Ga", 0.6667, 0.3333, 0.116], ["Ga", 0.8333, 0.6667, 0.116], ["Ga", 0.8333, 0.1667, 0.116], ["N", 0.1667, 0.6667, 0.1303], ["N", 0.3333, 1.0, 0.1303], ["N", 0.1667, 0.1667, 0.1303], ["N", 0.3333, 0.5, 0.1303], ["N", 0.5, 0.8333, 0.1303], ["N", 0.5, 0.3333, 0.1303], ["N", 0.6667, 0.6667, 0.1303], ["N", 0.8333, 1.0, 0.1303], ["N", 0.6667, 0.1667, 0.1303], ["N", 0.8333, 0.5, 0.1303], ["N", 0.0, 0.8333, 0.1303], ["N", 1.0, 0.3333, 0.1303], ["Ga", 0.1667, 0.6667, 0.174], ["Ga", 0.3333, 1.0, 0.174], ["Ga", 0.1667, 0.1667, 0.174], ["Ga", 0.3333, 0.5, 0.174], ["Ga", 0.5, 0.8333, 0.174], ["Ga", 0.5, 0.3333, 0.174], ["Ga", 0.6667, 0.6667, 0.174], ["Ga", 0.8333, 1.0, 0.174], ["Ga", 0.6667, 0.1667, 0.174], ["Ga", 0.8333, 0.5, 0.174], ["Ga", 0.0, 0.8333, 0.174], ["Ga", 1.0, 0.3333, 0.174], ["N", 0.0, 0.5, 0.1883], ["N", 0.1667, 0.8333, 0.1883], ["N", 0.0, 0.0, 0.1883], ["N", 0.1667, 0.3333, 0.1883], ["N", 0.3333, 0.6667, 0.1883], ["N", 0.3333, 0.1667, 0.1883], ["N", 0.5, 0.5, 0.1883], ["N", 0.6667, 0.8333, 0.1883], ["N", 0.5, 0.0, 0.1883], ["N", 0.6667, 0.3333, 0.1883], ["N", 0.8333, 0.6667, 0.1883], ["N", 0.8333, 0.1667, 0.1883], ["Ga", 0.0, 0.5, 0.232], ["Ga", 0.1667, 0.8333, 0.232], ["Ga", 0.0, 0.0, 0.232], ["Ga", 0.1667, 0.3333, 0.232], ["Ga", 0.3333, 0.6667, 0.232], ["Ga", 0.3333, 0.1667, 0.232], ["Ga", 0.5, 0.5, 0.232], ["Ga", 0.6667, 0.8333, 0.232], ["Ga", 0.5, 0.0, 0.232], ["Ga", 0.6667, 0.3333, 0.232], ["Ga", 0.8333, 0.6667, 0.232], ["Ga", 0.8333, 0.1667, 0.232], ["N", 0.1667, 0.6667, 0.2463], ["N", 0.3333, 1.0, 0.2463], ["N", 0.1667, 0.1667, 0.2463], ["N", 0.3333, 0.5, 0.2463], ["N", 0.5, 0.8333, 0.2463], ["N", 0.5, 0.3333, 0.2463], ["N", 0.6667, 0.6667, 0.2463], ["N", 0.8333, 1.0, 0.2463], ["N", 0.6667, 0.1667, 0.2463], ["N", 0.8333, 0.5, 0.2463], ["N", 0.0, 0.8333, 0.2463], ["N", 1.0, 0.3333, 0.2463], ["H", 0.3333, 1.0, 0.2691], ["H", 0.1667, 0.1667, 0.2691], ["H", 0.3333, 0.5, 0.2691], ["H", 0.5, 0.8333, 0.2691], ["H", 0.6667, 0.6667, 0.2691], ["H", 0.6667, 0.1667, 0.2691], ["H", 0.8333, 0.5, 0.2691], ["H", 0.0, 0.8333, 0.2691], ["H", 1.0, 0.3333, 0.2691], ["O", 0.4395, 0.8371, 0.7824], ["O", 0.0642, 0.2529, 0.7795], ["O", 0.9484, 0.6318, 0.7758], ["O", 0.0188, 0.9979, 0.959], ["O", 0.5174, 0.9333, 0.9073], ["Sc", 0.6667, 0.4894, 0.699], ["O", 0.5118, 0.9959, 0.6663], ["O", 0.0057, 0.5045, 0.669], ["N", 0.0969, 0.2778, 0.8447], ["O", 0.4438, 0.6228, 0.8954], ["O", 0.998, 0.9821, 0.6695], ["O", 0.1827, 0.3449, 0.6672], ["Sc", 0.8202, 0.8349, 0.8249], ["Hf", 0.1666, 0.1902, 0.8093], ["O", 0.2099, 0.7234, 0.9041], ["Hf", 0.9879, 0.3239, 0.9275], ["Hf", 0.7629, 0.3164, 0.8707], ["O", 0.8168, 0.1679, 0.6683], ["O", 0.2279, 0.0564, 0.8992], ["O", 0.8608, 0.5048, 0.7194], ["Sc", 0.5416, 0.4207, 0.8179], ["N", 0.7959, 0.1855, 0.8437], ["O", 0.0416, 0.3688, 0.7279], ["Hf", 0.1027, 0.8893, 0.873], ["O", 0.5775, 0.327, 0.7795], ["Sc", 0.1119, 0.5726, 0.8713], ["Sc", 0.3362, 0.324, 0.6911], ["O", 0.8051, 0.1946, 0.9009], ["O", 0.3285, 0.4935, 0.7156], ["Hf", 0.4996, 0.6708, 0.6929], ["O", 0.9288, 0.4559, 0.8393], ["O", 0.9955, 0.8328, 0.8146], ["N", 0.3394, 0.1828, 0.957], ["O", 0.0909, 0.7211, 0.8494], ["O", 0.4351, 0.0647, 0.7604], ["Hf", 0.338, 0.4986, 0.9324], ["O", 0.363, 0.3492, 0.9035], ["O", 0.6581, 0.694, 0.722], ["O", 0.1663, 0.6689, 0.7221], ["N", 0.6679, 0.8417, 0.6708], ["O", 0.8345, 0.6728, 0.6722], ["Sc", 0.3628, 0.9471, 0.8116], ["Hf", 0.6429, 0.1937, 0.7705], ["Hf", 0.2542, 0.4343, 0.7583], ["O", 0.8622, 0.3233, 0.7758], ["O", 0.9767, 0.9582, 0.8613], ["Hf", 0.0234, 0.8518, 0.7691], ["O", 0.0036, 0.488, 0.9568], ["O", 0.8873, 0.0422, 0.8176], ["O", 0.1726, 0.0543, 0.7788], ["N", 0.6812, 0.3581, 0.671], ["O", 0.4984, 0.4966, 0.957], ["O", 0.3354, 0.2752, 0.8417], ["Hf", 0.6747, 0.0011, 0.8198], ["O", 0.7447, 0.6067, 0.826], ["Sc", 0.8265, 0.3379, 0.6916], ["Sc", 0.3491, 0.8329, 0.9371], ["Sc", 0.0012, 0.6734, 0.6947], ["O", 0.8044, 0.9848, 0.7235], ["Sc", 0.9648, 0.312, 0.8161], ["O", 0.4941, 0.8391, 0.7191], ["O", 0.5098, 0.5102, 0.6699], ["O", 0.3005, 0.0084, 0.8468], ["O", 0.9344, 0.463, 0.8993], ["O", 0.1547, 0.8269, 0.6661], ["O", 0.1896, 0.5439, 0.7819], ["O", 0.8313, 0.1832, 0.9577], ["O", 0.9776, 0.7626, 0.9039], ["Sc", 0.5046, 0.3262, 0.9358], ["Hf", 0.1621, 0.1385, 0.9333], ["O", 0.1724, 0.8033, 0.9587], ["Sc", 0.0327, 0.6562, 0.9283], ["Hf", 0.9278, 0.6244, 0.8199], ["Sc", 0.8983, 0.1738, 0.7491], ["O", 0.0053, 0.8375, 0.7212], ["O", 0.4572, 0.8493, 0.8386], ["Hf", 0.3269, 0.8446, 0.7476], ["O", 0.5655, 0.0993, 0.8103], ["N", 0.1643, 0.331, 0.954], ["Hf", 0.3999, 0.663, 0.8091], ["O", 0.3537, 0.6664, 0.9575], ["O", 0.2215, 0.1767, 0.7225], ["Sc", 0.1669, 0.4895, 0.6906], ["O", 0.3009, 0.9517, 0.7141], ["O", 0.2572, 0.5762, 0.8444], ["N", 0.3342, 0.6641, 0.6686], ["O", 0.656, 0.3098, 0.9582], ["Sc", 0.6469, 0.1355, 0.9329], ["O", 0.3106, 0.1596, 0.6666], ["O", 0.5742, 0.2303, 0.9023], ["Sc", 0.1694, 0.009, 0.694], ["Hf", 0.5192, 0.8091, 0.8777], ["Sc", 0.4061, 0.1846, 0.8714], ["Hf", 0.6484, 0.8131, 0.7596], ["Sc", 0.334, 0.843, 0.6824], ["O", 0.4542, 0.6158, 0.7681], ["Hf", 0.9199, 0.1079, 0.8672], ["O", 0.7135, 0.0335, 0.7736], ["O", 0.8314, 0.8346, 0.7722], ["O", 0.5021, 0.9918, 0.9615], ["Sc", 0.0046, 0.5112, 0.7529], ["O", 0.7123, 0.9067, 0.8621], ["O", 0.4909, 0.3502, 0.7216], ["Hf", 0.3743, 0.2155, 0.7545], ["O", 0.6024, 0.3274, 0.8491], ["O", 0.202, 0.8344, 0.7796], ["N", 0.3326, 0.3343, 0.7838], ["O", 0.7217, 0.1799, 0.7252], ["Hf", 0.6709, 0.0127, 0.6937], ["O", 0.4596, 0.5434, 0.8337], ["O", 0.6283, 0.7958, 0.8064], ["Hf", 0.2964, 0.4241, 0.8639], ["O", 0.1752, 0.4512, 0.9005], ["O", 0.0228, 0.1694, 0.9066], ["Sc", 0.8374, 0.8469, 0.6964]]}, "definitions": "The barrier for holes is the channel's valence edge less the insulator's, and that for electrons is the insulator's conduction edge less the channel's. By our own rule, the glass's valence edge passes over one filled level for every 20 anions, which in oxides usually puts it 0.2 to 0.7 eV under the highest, and with nitrogen can put it further. Its conduction edge passes over up to as many empty levels that are spread over fewer than ten atoms.", "run_times": ["r²SCAN and HSE06 on the channel's crystal (4 atoms): 11 s on 16 vCPUs (Intel Xeon).", "melt, quench and vibrations of the glass with PET-MAD, 6 runs (101 atoms): 1,598 to 2,360 s each on 4 vCPUs (AMD EPYC).", "r²SCAN relaxation of the glass in the DFT code, 6 runs (101 atoms): 128 to 354 s each on 16 vCPUs (AMD EPYC, Intel Xeon).", "levels of the glass in the DFT code, once with HSE06 and twice with dielectric-dependent PBE0, 6 runs (101 atoms): 364 to 923 s each on 16 vCPUs (AMD EPYC, Intel Xeon).", "melt and quench of the insulator on the channel with PET-MAD, 10 runs (283 atoms): 677 to 1,950 s each on 16 vCPUs (AMD EPYC, Intel Xeon).", "r²SCAN relaxation of the stack in the DFT code, 10 runs (373 atoms): 375 to 1,369 s each on 16 vCPUs (AMD EPYC, Intel Xeon)."]}